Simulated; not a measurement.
{"series": "Ions by the loss of NMe2 from Zr(NMe2)2(OH)ₙ, in the gas", "what_changes": "the number of OH ligands, n", "about": "These values are gathered from the members' own records, and the series may have further members that aren't given here. A pair of members is compared in the methods that have both. The methods disagree on it if two put it in opposite orders, each by more than any stated margin, and it's otherwise too close to tell if one is within that margin. Signs are counted likewise. A percentage is null where the mean size is within the margin. Agreement between methods doesn't show that they're right.", "quantities": [{"quantity": "the threshold at 0 K of dissociative attachment, with the electron on what is lost, in eV", "methods_and_checks": ["A threshold is the least energy that an electron has to bring for the parts at rest, with no barrier or resonance calculated, and a negative one means that the step gives out energy. Single points in PySCF, in a triple-zeta basis with diffuse functions (quadruple zeta for CCSD(T)), on ωB97X-D3(BJ) structures, with a shared spin–orbit shift and, unless the value is vertical, zero-point energy. A member may never have been made. Each ion has the lowest form that any start reached. Other isomers weren't searched for, and may lie lower. Thresholds of attachment aren't checked against measurements."], "members": [{"member": "e⁻ + Zr(NMe2)2 → Zr(NMe2) + NMe2⁻", "note": "The methods disagree on the spin of Zr(NMe2)2: the triplet is lower in r²SCAN-D4, by up to 0.03 eV. The relaxed Zr(NMe2)2 is taken as the singlet in every method. The methods disagree on the spin of Zr(NMe2): the quartet is lower in r²SCAN-D4, by up to 0.06 eV. The relaxed Zr(NMe2) is taken as the doublet in every method. Its own record has more doubts.", "ωB97M-V": 3.29, "PBE0-D3(BJ)": 3.47, "r²SCAN-D4": 3.43, "B2GP-PLYP-D3(BJ)": 3.4, "CCSD(T)": 3.33}, {"member": "e⁻ + Zr(NMe2)2(OH) → Zr(NMe2)(OH) + NMe2⁻", "note": "The methods disagree on the spin of Zr(NMe2)(OH): the triplet is lower in PBE0-D3(BJ) and r²SCAN-D4, by up to 0.05 eV. The relaxed Zr(NMe2)(OH) is taken as the singlet in every method. In ωB97M-V, Zr(NMe2)(OH) is a mixture of spins (⟨S²⟩ is 0.56, against 0.00 for a pure singlet), and no energy is corrected for that.", "ωB97M-V": 3.44, "PBE0-D3(BJ)": 3.51, "r²SCAN-D4": 3.44, "B2GP-PLYP-D3(BJ)": 3.63}, {"member": "e⁻ + Zr(NMe2)2(OH)2 → Zr(NMe2)(OH)2 + NMe2⁻", "ωB97M-V": 3.2, "PBE0-D3(BJ)": 3.13, "r²SCAN-D4": 3.02, "B2GP-PLYP-D3(BJ)": 3.29}], "agreement": {"margin": 0.05, "all methods": {"on_each_member's_sign": {"agree": 3, "disagree": 0}, "on_each_pair's_order": {"agree": 2, "disagree": 0, "too_close_to_tell": 1}}, "PBE0-D3(BJ) against ωB97M-V": {"on_each_member's_sign": {"agree": 3, "disagree": 0}, "on_each_pair's_order": {"agree": 2, "disagree": 0, "too_close_to_tell": 1}, "mean_difference": 0.06, "mean_absolute_difference_as_percent_of_the_mean_size": 3.2, "mean_absolute_difference_in_changes_between_members_as_percent_of_their_mean_size": 104.2}, "r²SCAN-D4 against ωB97M-V": {"on_each_member's_sign": {"agree": 3, "disagree": 0}, "on_each_pair's_order": {"agree": 2, "disagree": 0, "too_close_to_tell": 1}, "mean_difference": -0.0133, "mean_absolute_difference_as_percent_of_the_mean_size": 3.2, "mean_absolute_difference_in_changes_between_members_as_percent_of_their_mean_size": 133.3}, "B2GP-PLYP-D3(BJ) against ωB97M-V": {"on_each_member's_sign": {"agree": 3, "disagree": 0}, "on_each_pair's_order": {"agree": 3, "disagree": 0}, "mean_difference": 0.13, "mean_absolute_difference_as_percent_of_the_mean_size": 3.9, "mean_absolute_difference_in_changes_between_members_as_percent_of_their_mean_size": 41.7}}}, {"quantity": "the threshold at 0 K of dissociative ionisation, in eV", "methods_and_checks": ["A threshold is the least energy that an electron has to bring for the parts at rest, with no barrier or resonance calculated, and a negative one means that the step gives out energy. Single points in PySCF, in a triple-zeta basis with diffuse functions (quadruple zeta for CCSD(T)), on ωB97X-D3(BJ) structures, with a shared spin–orbit shift and, unless the value is vertical, zero-point energy. A member may never have been made. Each ion has the lowest form that any start reached. Other isomers weren't searched for, and may lie lower. The check that follows covers only the members that are marked as within it. On 16 measured thresholds of dissociative ionisation (of halomethanes, three hydrides and three carbonyls), ωB97M-V is off by a mean of 0.25 eV (2.1%), which passes the limit of 3% that was set beforehand, as do its trends."], "members": [{"member": "e⁻ + Zr(NMe2)2 → Zr(NMe2)⁺ (rearranged) + NMe2 + 2 e⁻", "note": "Zr(NMe2)⁺ has 1 new Zr–C contact at a bonding distance (2.59 Å) and 1 new Zr–H contact at a bonding distance (2.32 Å). So this value isn't comparable with an intact ion's. The methods disagree on the spin of Zr(NMe2)2: the triplet is lower in r²SCAN-D4, by up to 0.03 eV. The relaxed Zr(NMe2)2 is taken as the singlet in every method. In ωB97M-V, Zr(NMe2)2 is a mixture of spins (⟨S²⟩ is 0.52, against 0.00 for a pure singlet), and no energy is corrected for that.", "ωB97M-V": 9.49, "PBE0-D3(BJ)": 9.36, "r²SCAN-D4": 9.32, "B2GP-PLYP-D3(BJ)": 9.52, "CCSD(T)": 9.71}, {"member": "e⁻ + Zr(NMe2)2(OH) → Zr(NMe2)(OH)⁺ + NMe2 + 2 e⁻", "ωB97M-V": 9.57, "PBE0-D3(BJ)": 9.49, "r²SCAN-D4": 9.39, "B2GP-PLYP-D3(BJ)": 9.66}, {"member": "e⁻ + Zr(NMe2)2(OH)2 → Zr(NMe2)(OH)2⁺ + NMe2 + 2 e⁻", "ωB97M-V": 9.51, "PBE0-D3(BJ)": 9.39, "r²SCAN-D4": 9.3, "B2GP-PLYP-D3(BJ)": 9.58}], "agreement": {"margin": 0.05, "all methods": {"on_each_member's_sign": {"agree": 3, "disagree": 0}, "on_each_pair's_order": {"agree": 2, "disagree": 0, "too_close_to_tell": 1}}, "PBE0-D3(BJ) against ωB97M-V": {"on_each_member's_sign": {"agree": 3, "disagree": 0}, "on_each_pair's_order": {"agree": 2, "disagree": 0, "too_close_to_tell": 1}, "mean_difference": -0.11, "mean_absolute_difference_as_percent_of_the_mean_size": 1.2, "mean_absolute_difference_in_changes_between_members_as_percent_of_their_mean_size": 62.5}, "r²SCAN-D4 against ωB97M-V": {"on_each_member's_sign": {"agree": 3, "disagree": 0}, "on_each_pair's_order": {"agree": 2, "disagree": 0, "too_close_to_tell": 1}, "mean_difference": -0.187, "mean_absolute_difference_as_percent_of_the_mean_size": 2.0, "mean_absolute_difference_in_changes_between_members_as_percent_of_their_mean_size": 50.0}, "B2GP-PLYP-D3(BJ) against ωB97M-V": {"on_each_member's_sign": {"agree": 3, "disagree": 0}, "on_each_pair's_order": {"agree": 2, "disagree": 0, "too_close_to_tell": 1}, "mean_difference": 0.0633, "mean_absolute_difference_as_percent_of_the_mean_size": 0.7, "mean_absolute_difference_in_changes_between_members_as_percent_of_their_mean_size": 75.0}}}, {"quantity": "the threshold at 0 K of dissociative attachment, with the electron on what remains, in eV", "methods_and_checks": ["A threshold is the least energy that an electron has to bring for the parts at rest, with no barrier or resonance calculated, and a negative one means that the step gives out energy. Single points in PySCF, in a triple-zeta basis with diffuse functions (quadruple zeta for CCSD(T)), on ωB97X-D3(BJ) structures, with a shared spin–orbit shift and, unless the value is vertical, zero-point energy. A member may never have been made. Each ion has the lowest form that any start reached. Other isomers weren't searched for, and may lie lower. Thresholds of attachment aren't checked against measurements."], "members": [{"member": "e⁻ + Zr(NMe2)2 → Zr(NMe2)⁻ + NMe2", "note": "The methods disagree on the spin of Zr(NMe2)2: the triplet is lower in r²SCAN-D4, by up to 0.03 eV. The relaxed Zr(NMe2)2 is taken as the singlet in every method. In ωB97M-V, Zr(NMe2)2 is a mixture of spins (⟨S²⟩ is 0.52, against 0.00 for a pure singlet), and no energy is corrected for that. Its own record has more doubts.", "ωB97M-V": 3.33, "PBE0-D3(BJ)": 3.3, "r²SCAN-D4": 3.25, "B2GP-PLYP-D3(BJ)": 3.53, "CCSD(T)": 3.42}, {"member": "e⁻ + Zr(NMe2)2(OH) → Zr(NMe2)(OH)⁻ + NMe2", "note": "In the reference determinant of B2GP-PLYP-D3(BJ), Zr(NMe2)(OH)⁻ is a mixture of spins (⟨S²⟩ is 0.91, against 0.75 for a pure doublet), which makes B2GP-PLYP-D3(BJ) less sure.", "ωB97M-V": 3.44, "PBE0-D3(BJ)": 3.47, "r²SCAN-D4": 3.44, "B2GP-PLYP-D3(BJ)": 3.61}, {"member": "e⁻ + Zr(NMe2)2(OH)2 → Zr(NMe2)(OH)2⁻ + NMe2", "ωB97M-V": 3.49, "PBE0-D3(BJ)": 3.38, "r²SCAN-D4": 3.3, "B2GP-PLYP-D3(BJ)": 3.48}], "agreement": {"margin": 0.05, "all methods": {"on_each_member's_sign": {"agree": 3, "disagree": 0}, "on_each_pair's_order": {"agree": 1, "disagree": 0, "too_close_to_tell": 2}}, "PBE0-D3(BJ) against ωB97M-V": {"on_each_member's_sign": {"agree": 3, "disagree": 0}, "on_each_pair's_order": {"agree": 2, "disagree": 0, "too_close_to_tell": 1}, "mean_difference": -0.0367, "mean_absolute_difference_as_percent_of_the_mean_size": 1.7, "mean_absolute_difference_in_changes_between_members_as_percent_of_their_mean_size": 87.5}, "r²SCAN-D4 against ωB97M-V": {"on_each_member's_sign": {"agree": 3, "disagree": 0}, "on_each_pair's_order": {"agree": 1, "disagree": 0, "too_close_to_tell": 2}, "mean_difference": -0.09, "mean_absolute_difference_as_percent_of_the_mean_size": 2.6, "mean_absolute_difference_in_changes_between_members_as_percent_of_their_mean_size": 118.8}, "B2GP-PLYP-D3(BJ) against ωB97M-V": {"on_each_member's_sign": {"agree": 3, "disagree": 0}, "on_each_pair's_order": {"agree": 1, "disagree": 0, "too_close_to_tell": 2}, "mean_difference": 0.12, "mean_absolute_difference_as_percent_of_the_mean_size": 3.7, "mean_absolute_difference_in_changes_between_members_as_percent_of_their_mean_size": 131.2}}}]}